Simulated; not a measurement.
{"formula": "La3SnC", "space_group": "Pm-3m", "property": "Bader charges", "method": {"name": "r²SCAN, with Bader's analysis of the density", "program": "our DFT code", "known_error": "In our tests on over 100 crystals, our DFT code's and VASP's mean charges of an element differed by 0.01 e in the median, and by about 0.3 e at most, in perchlorates, where our DFT code's match a calculation with all the electrons."}, "notes": ["A Bader charge is not an oxidation state: in a salt it's usually smaller, and in an alloy it also counts how the atoms share the space.", "Our own script averages the atoms' charges, and gives any maximum of the density on a bond between two like atoms of a non-metal or metalloid to those atoms.", "Electrons between the atoms, as in an electride, count as an atom's unless the density has a maximum there.", "The values leave out spin–orbit coupling."], "structure": {"cell": {"a": 5.223}, "sites": [["La", "3c", 0, 0.5, 0.5], ["Sn", "1a", 0, 0, 0], ["C", "1b", 0.5, 0.5, 0.5]], "relaxed_in": "r²SCAN", "starting_structure": "a calculated one from the Materials Project"}, "values": {"mean_charges_e": {"La": 1.35, "Sn": -2.03, "C": -2.02}, "mean_basin_volumes_Å3": {"La": 25.1, "Sn": 49.1, "C": 18.0}}, "ground_state": {"method": "r²SCAN", "program": "our DFT code", "energy_above_hull_meV_per_atom": 0, "magnetic_order": "none"}, "run_times": {"this_property": ["Our DFT code, r²SCAN single point with Bader charges (5 atoms, 686 k-points): 9 s on 4 vCPUs (AMD EPYC)."]}}